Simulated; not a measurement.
{"material": "amorphous Fe₅₆Ni₂₀Nb₁₆Co₈", "nominal_atomic_percent": {"Co": 8.0, "Fe": 56.0, "Nb": 16.0, "Ni": 20.0}, "how_its_cells_were_made": "The learned potential PET-OMat-S 1.0 cooled 4 melts of about 100 atoms (starting temperature 1600 to 2000 K) at 14 to 46 K/ps, with its pressure corrected to DFT's, to 45% of their starting temperature, and then to 300 K in a few ps. VASP, in r²SCAN at one k-point, with collinear spin from a ferromagnetic start, then relaxed each glass's atoms and volume at 0 K. So fast a quench leaves more disorder than a real glass has, and the composition may really crystallise or unmix.", "cell": "Number 4 of 4. One cell's values scatter about the glass's.", "atoms_in_the_cell": {"Co": 8, "Fe": 56, "Nb": 16, "Ni": 20}, "structure": {"method": "A learned potential's quench, relaxed in r²SCAN by VASP.", "cubic_cell_side_angstrom": 10.824, "positions_angstrom": {"Co": [[4.41, 8.53, 10.81], [10.67, 7.4, 4.0], [1.63, 2.2, 1.1], [10.67, 3.2, 2.73], [0.86, 0.99, 6.78], [0.52, 4.96, 6.5], [6.61, 1.02, 8.39], [0.01, 4.26, 8.81]], "Fe": [[5.94, 10.61, 0.64], [9.88, 10.48, 6.25], [1.97, 3.14, 7.79], [1.91, 4.17, 10.13], [7.81, 0.88, 10.53], [3.95, 3.9, 0.9], [1.13, 10.8, 4.67], [2.27, 3.06, 3.32], [9.44, 1.7, 1.31], [9.01, 4.46, 7.4], [8.0, 2.01, 6.52], [2.17, 7.1, 4.66], [4.62, 2.89, 3.45], [1.47, 9.02, 3.17], [2.72, 8.92, 8.99], [6.96, 6.75, 5.22], [9.04, 0.51, 8.39], [6.03, 6.8, 2.92], [8.7, 2.79, 9.36], [5.54, 2.22, 10.15], [7.22, 8.44, 0.81], [6.45, 4.32, 10.69], [5.48, 4.9, 4.47], [2.12, 9.74, 6.6], [3.07, 2.16, 9.97], [6.02, 4.48, 2.17], [3.45, 10.06, 1.58], [1.52, 4.6, 1.62], [5.07, 6.33, 0.79], [6.48, 2.17, 1.47], [4.2, 4.56, 9.26], [7.36, 4.52, 5.82], [7.91, 6.18, 1.16], [9.43, 6.13, 5.46], [9.94, 5.55, 2.56], [3.51, 5.39, 2.94], [0.46, 8.14, 9.47], [1.04, 2.89, 5.35], [0.51, 10.17, 8.42], [7.9, 6.59, 7.47], [9.18, 8.85, 8.08], [2.78, 6.42, 0.14], [5.97, 7.97, 7.19], [1.32, 6.81, 2.23], [10.0, 8.28, 1.56], [0.95, 5.06, 4.09], [10.2, 2.56, 7.15], [9.73, 9.99, 10.48], [6.91, 9.53, 9.31], [1.61, 8.64, 0.65], [8.37, 3.82, 1.4], [5.8, 0.89, 5.93], [8.38, 7.64, 3.25], [7.4, 10.1, 6.97], [4.56, 7.06, 4.84], [10.47, 3.66, 0.28]], "Nb": [[0.42, 8.0, 6.48], [0.43, 0.06, 1.81], [6.36, 9.1, 4.72], [3.63, 9.46, 4.52], [6.52, 6.71, 9.57], [6.57, 3.82, 8.17], [3.14, 4.65, 5.7], [3.27, 1.49, 5.67], [10.82, 6.13, 10.78], [4.63, 10.1, 7.42], [0.34, 1.66, 9.66], [7.32, 2.61, 3.9], [9.97, 1.43, 4.31], [5.4, 0.5, 3.31], [1.98, 6.08, 8.27], [8.18, 10.49, 2.24]], "Ni": [[9.56, 3.85, 4.95], [7.9, 0.18, 4.75], [8.7, 8.46, 5.61], [8.85, 7.65, 10.05], [4.07, 1.49, 1.22], [4.44, 2.11, 7.95], [2.58, 0.63, 8.26], [3.37, 7.66, 6.79], [4.23, 7.05, 8.91], [4.36, 0.06, 9.81], [5.33, 3.19, 6.0], [5.52, 8.98, 2.32], [9.92, 9.64, 3.88], [8.59, 5.14, 9.77], [10.14, 6.46, 8.19], [2.0, 10.77, 10.51], [2.73, 0.8, 3.16], [3.53, 7.71, 2.37], [5.25, 5.67, 6.98], [7.86, 5.18, 3.57]]}}, "density": {"method": "The volume that VASP's r²SCAN gave after the learned potential's quench.", "known_error": "Against 31 measured amorphous metals it was 3% high on average, and its root-mean-square error in a change was 9%.", "g_per_cm3": 8.2}}